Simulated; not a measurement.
{"formula": "Au2Ga2Sb", "space_group": "P6_3/mmc", "property": "relaxed structure and formation energy", "method": {"name": "r²SCAN", "program": "our DFT code", "known_error": "On compounds other than oxides and halides in our tests, it missed measured formation enthalpies by 0.06 eV per atom and volumes by 1.6% on average. Its competing phases and elements may have used any of our builds. Put on one zero, their energies agreed within 0.13 meV per atom in nine of ten, but about one magnetic run in fifty ended in another state."}, "notes": ["A learned potential took the relaxation's first steps, and DFT finished it. No distortion of lower symmetry was looked for, except any that an order of spins or orbitals brings, so the crystal may be unstable against one.", "The values with spin–orbit coupling rest on a further run, with no atom moved. All the others leave it out. In our tests on six compounds, our DFT code and VASP differed by 0.01 eV per atom on average in the coupling's effect on the formation energy.", "The hull is built from a list of measured and predicted phases of these elements, in the same method. Most of those were relaxed by a learned potential and then loosely by DFT, which in a few left the potential's cell as it was.", "In our tests the cohesive energies of 22 transition metals missed by 0.4 eV per atom on average, and a compound carries its elements' errors in proportion.", "The states at the Fermi level are averaged over about 0.1 eV.", "The formation energy is relative to fcc Au, α-Ga and rhombohedral Sb.", "Our list of phases has no other structure of this formula, so none was compared."], "values": {"formation_energy_eV_per_atom": -0.136, "energy_above_hull_meV_per_atom": 56, "cohesive_energy_eV_per_atom": 3.15, "band_gap_eV": 0.0, "states_at_fermi_level_per_eV_per_atom": 0.34, "unenhanced_sommerfeld_coefficient_mJ_per_K2_per_mol_of_atoms": 0.79, "density_g_per_cm3": 10.38, "volume_Å3_per_atom": 20.97, "magnetic_order": "none", "formation_energy_with_spin_orbit_eV_per_atom": -0.151, "band_gap_with_spin_orbit_eV": 0.0, "states_at_fermi_level_with_spin_orbit_per_eV_per_atom": 0.34, "dimensions_of_bonding": 3, "is_polar": false, "nearest_neighbours_Å": {"Au–Ga": 2.6, "Au–Sb": 2.91}, "neighbours": {"Au": "4 Ga (1 at 2.60 and 3 at 2.65 Å), 3 Sb at 2.91 Å and 1 Au at 3.00 Å", "Ga": "4 Au (1 at 2.60 and 3 at 2.65 Å), 3 Ga at 3.03 Å and 3 Sb at 3.45 Å", "Sb": "6 Au at 2.91 Å and 6 Ga at 3.45 Å"}, "lowest_mixture_of_other_formulas": [{"formula": "Au3Ga2", "space_group": "Pnma", "share_of_atoms": 0.625, "formation_energy_eV_per_atom": -0.187, "structure_is_from": "Alexandria"}, {"formula": "GaSb", "space_group": "F-43m", "share_of_atoms": 0.3, "formation_energy_eV_per_atom": -0.235, "structure_is_from": "the Materials Project"}, {"formula": "AuSb2", "space_group": "Pa-3", "share_of_atoms": 0.075, "formation_energy_eV_per_atom": -0.059, "structure_is_from": "the Materials Project"}], "energy_above_that_mixture_meV_per_atom": 56}, "structure": {"cell": {"a": 4.322, "c": 12.96}, "sites": [["Au", "4f", "1/3", "2/3", 0.1341], ["Ga", "4f", "1/3", "2/3", 0.5664], ["Sb", "2b", 0, 0, 0.25]], "relaxed_in": "r²SCAN", "before_relaxation": {"source": "a calculated one, made by putting other elements into a structure from the Materials Project or the Crystallography Open Database and relaxing it with the learned potential PET-OMat", "space_group": "P6_3/mmc", "cell": {"a": 4.368, "c": 13.08}, "sites": [["Au", "4f", "1/3", "2/3", 0.1348], ["Ga", "4f", "1/3", "2/3", 0.5688], ["Sb", "2b", 0, 0, 0.25]]}}, "notes_on_the_results": {"notes": ["No lower state came from starting with parallel or opposed spins."]}, "run_times": {"relaxation_and_ground_state": ["The learned potential PET-MAD, first guess at the structure, which DFT may not use (10 atoms): 14 s on 4 vCPUs (Intel Xeon).", "Our DFT code, r²SCAN single point, 11 runs: from 7 s (10 atoms, 192 k-points, light settings) to 73 s (20 atoms, 96 k-points, spin-polarised, light settings) on 4 vCPUs, summing to 4.8 min.", "Our DFT code, r²SCAN relaxation (10 atoms, 243 k-points, 5 steps): 10 s on 4 vCPUs (Intel Xeon 6975P-C).", "Our DFT code, r²SCAN single point with band energies (10 atoms, 243 k-points, bands at 101 k-points): 21 s on 4 vCPUs (Intel Xeon 6975P-C).", "Our DFT code, r²SCAN single point with density of states (10 atoms, 147 k-points, 1,176-point k-mesh for the density of states): 29 s on 4 vCPUs (Intel Xeon Platinum 8488C).", "Our DFT code, r²SCAN+SOC single point with density of states (10 atoms, 147 k-points, 1,176-point k-mesh for the density of states): 39 s on 4 vCPUs (AMD EPYC 9R45).", "Together these used 27 vCPU-minutes."]}}